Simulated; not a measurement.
{"formula": "BaMo3(BO3)4", "space_group": "C2", "property": "band gap and magnetic moments under pressure", "method": {"name": "r²SCAN+U (U = 2.7 eV on Mo), from cells of slightly less and more volume with the shape and atoms relaxed, at 0 K", "program": "dft", "known_error": "In our tests of r²SCAN on nine mostly stiff crystals without moments, the gap's dE/d ln V was on average 1.0 eV from the measured one and its dE/dP 7 meV per GPa, though a soft crystal's error per GPa can be many times that, and those tests say nothing of a magnet's slopes."}, "notes": ["The remaining notes are on the crystal's structure and ground state.", "The gap in r²SCAN+U may be too narrow, but a U on Mo or W can also open a gap in a crystal that is really a metal.", "r²SCAN+U can choose the wrong magnetic order, or give one to a crystal that really has none.", "With a U, an order of the d orbitals can distort a crystal far more than it really does."], "caution": "Some of these results are doubtful; see the notes after them.", "structure": {"cell": {"a": 7.881, "b": 9.833, "c": 6.368, "beta": 111.31}, "sites": [["Ba", "2a", 0, 0, 0], ["Mo", "2a", 0, 0.4409, 0], ["Mo", "4c", 0.2229, 0.7763, 0.5573], ["B", "2b", 0, 0.0587, 0.5], ["B", "2b", 0, 0.4984, 0.5], ["B", "4c", 0.2203, 0.7189, 0.0646], ["O", "2b", 0, 0.6378, 0.5], ["O", "2b", 0, 0.9166, 0.5], ["O", "4c", 0.0631, 0.4276, 0.354], ["O", "4c", 0.0894, 0.1226, 0.3826], ["O", "4c", 0.1797, 0.7887, 0.2196], ["O", "4c", 0.182, 0.5832, 0.0175], ["O", "4c", 0.1992, 0.2897, 0.07]], "relaxed_in": "r²SCAN+U (U = 2.7 eV on Mo)", "starting_structure": "a calculated one from the Alexandria database"}, "values": {"gap_slope_with_pressure_meV_per_GPa": 6.9, "gap_slope_with_log_volume_eV": -0.95, "least_direct_gap_slope_with_log_volume_eV": -0.95, "log_moment_slope_with_log_volume": 0.27, "hydrostatic_bulk_modulus_GPa": 138}, "ground_state": {"method": "r²SCAN+U", "program": "dft", "energy_above_hull_meV_per_atom": 66, "band_gap_eV": 0.96, "magnetic_order": "antiferromagnetic"}, "notes_on_the_results": {"notes": ["With 2% less and more volume (steps of 0.02 in ln V), and the shape and atoms relaxed, in the same magnetic order, the pressure changes by +2.82 and −2.71 GPa, which is a bulk modulus of 138 GPa. Each 1% of volume changes a by 0.46%, b by 0.07% and c by 0.22%, and the angles too.", "The r²SCAN+U gap changes by +20 meV when squeezed and by −18 meV when stretched, so dE/d ln V is −0.95 eV and dE/dP is 6.9 meV per GPa.", "The gap stays direct, so the least direct gap has nearly the same slope.", "The integral of the spin density's size, which is 0.40 μB per atom, changes by −0.56% when squeezed and by +0.51% when stretched, so d ln m/d ln V is 0.27.", "A slope of under 1 eV in the volume is within the method's error, so even its sign is unsure.", "The remaining notes are on the crystal's structure and ground state.", "The crystal's relaxation began in space group R32 with 20 atoms in the primitive cell, and didn't keep that symmetry.", "Against the structure on which the magnetic orders were first compared, the lowest one's relaxation shifts atoms by up to 0.11 Å.", "A U works against bonds between atoms of Mo or W, and favours moments in their place. In this crystal, atoms of Mo or W have moments, and their polyhedra share edges or faces. Not all such neighbours really bond. But if these do, their moments, their couplings and the gap may be false, and a form with shorter bonds may be more stable. An oxide may also seem much more stable than it is: of 36 with such moments, the U lowered the energy above the hull in 28, and by over 100 meV per atom in 11."]}, "run_times": {"this_property": ["r²SCAN+U relaxation in a fixed cell, 7 runs (40 atoms, 96 k-points, spin-polarised): from 85 s (2 steps) to 3.9 min (9 steps) on 16 vCPUs, summing to 17 min.", "r²SCAN+U single point with band energies, 3 runs (40 atoms, 96 k-points, spin-polarised): from 58 s (bands at 50 k-points) to 1.8 min (bands at 51 k-points) on 16 vCPUs, summing to 3.7 min.", "Together these used 5.6 vCPU-hours."]}}